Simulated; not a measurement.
{"formula": "V2MnCoIr2Al2", "space_group": "P-4m2", "property": "orbital make-up of the electronic states", "method": {"name": "r²SCAN, with Löwdin's projections of the states", "program": "our DFT code", "known_error": "In our tests on 61 crystals, our DFT code and VASP agreed within 0.05 eV on a centre and 1 point on a share nine times in ten, but another choice of orbitals often changes a share by 10 to 60% of itself, and typically moves a centre by 0.1 eV, or by 0.3 for an early metal's d and 0.7 for a metal's p."}, "notes": ["Our DFT code projects the states on free atoms' orbitals, made orthogonal by Löwdin's method, and our own script averages over energy, so counts and shares are approximate.", "A shell's centre is the mean energy of the middle 80% of its filled states, over all its element's atoms, and its marks are the means around their 10% and 90% points. Its count includes its share of the bonds, so a formally empty shell has one too.", "Energies are from the Fermi level, and states are counted down to −12 eV, or −17 for V 3d and Al 3p. A shell may have gaps between its marks, so its centre is a mean and needn't be a level. Weight in a distant band can pull a mark far out, and the centre too.", "Densities of states are of both spins, and are converged to about 5%, except beside narrow peaks and in dips. Those at the Fermi level are averaged over about 0.1 eV, so beside a steep edge they take in its tail.", "The rest of the states lies in shells that aren't named, such as most elements' outer s, or in no orbital, as between the atoms. Most metals' empty p shells aren't projected on, so their neighbours' counts and shares take in part of that weight.", "These states are calculated without spin–orbit coupling, which would split Ir 5d.", "The remaining notes are on the crystal's structure and ground state.", "r²SCAN puts the magnetic metals Cr, Fe and Co too low in energy beside many of their compounds, so one that has been made can seem unstable, most of all where that element is among its competing phases.", "r²SCAN can give a metal moments that are too large, or that the real one lacks, and can choose the wrong order."], "caution": "The crystal's structure or ground state is in some doubt; see the notes after the results.", "values": {"filled_shells": {"V 3d": {"electrons_per_atom": 3.9, "centre_eV": -2.62, "lower_mark_eV": -5.4, "upper_mark_eV": -0.5}, "Mn 3d": {"electrons_per_atom": 5.8, "centre_eV": -2.59, "lower_mark_eV": -4.7, "upper_mark_eV": -0.6}, "Co 3d": {"electrons_per_atom": 7.8, "centre_eV": -2.44, "lower_mark_eV": -4.5, "upper_mark_eV": -1.2}, "Ir 5d": {"electrons_per_atom": 8.0, "centre_eV": -4.0, "lower_mark_eV": -5.7, "upper_mark_eV": -1.9}, "Al 3p": {"electrons_per_atom": 2.6, "centre_eV": -4.19, "lower_mark_eV": -7.0, "upper_mark_eV": -1.4}}, "states_at_the_fermi_level_per_eV_per_atom": 0.49, "mean_states_per_eV_per_atom_in_ranges_from_the_fermi_level": {"−1.5 to 0 eV": 0.6, "−0.3 to 0 eV": 0.55, "0 to 0.3 eV": 0.49, "0 to 1.5 eV": 0.97}, "shares_at_the_fermi_level_percent": {"V 3d": 39, "Mn 3d": 25, "Ir 5d": 18, "Al 3p": 7, "Co 3d": 4, "the rest": 7}, "states_at_the_fermi_level_per_eV_per_atom_of_its_element": {"V 3d": 0.77, "Mn 3d": 0.97, "Co 3d": 0.15, "Ir 5d": 0.36, "Al 3p": 0.14}}, "structure": {"cell": {"a": 4.208, "c": 5.967}, "sites": [["V", "2g", 0, 0.5, 0.2454], ["Mn", "1a", 0, 0, 0], ["Co", "1c", 0.5, 0.5, 0.5], ["Ir", "1b", 0.5, 0.5, 0], ["Ir", "1d", 0, 0, 0.5], ["Al", "2g", 0, 0.5, 0.739]], "relaxed_in": "r²SCAN", "starting_structure": "a calculated one from the Open Quantum Materials Database"}, "ground_state": {"method": "r²SCAN", "program": "our DFT code", "energy_above_hull_meV_per_atom": 44, "magnetic_order": "ferrimagnetic", "kind_of_order_is_decided_in_this_method": false}, "notes_on_the_results": {"notes": ["Within 1.5 eV of the Fermi level the density of states, per eV and atom and averaged over about 0.1 eV, is highest (1.61) at the upper end of that range. Within 1.5 eV of the Fermi level it is lowest (0.26) at −0.85 eV.", "The remaining notes are on the crystal's structure and ground state.", "The magnetic order is undecided, since the lowest states are too close to rank with confidence."]}, "run_times": {"this_property": ["Our DFT code, r²SCAN single point with density of states (8 atoms, 486 k-points, 2,816-point k-mesh for the density of states, spin-polarised): 74 s on 16 vCPUs (AMD EPYC)."]}}